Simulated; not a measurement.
{"material": "PtCoO₂ on GaAs(001)", "family": "metallic compounds on III–V and II–VI semiconductors", "design": {"semiconductor": "GaAs", "face": "(001)", "contact": "PtCoO2"}, "name": "PtCoO₂ on GaAs(001)", "semiconductor": "GaAs", "semiconductor_face": "(001)", "contact": "PtCoO2", "contact_structure": "delafossite", "contact_space_group": "R-3m", "spin": "none, so any magnetic order is left out", "terminating_element": null, "segregated_element": null, "method": "Periodic cells of alternating semiconductor and contact, each with two interfaces and its own orientation of the contact, which takes the strain. The learned potential PET-MAD chose each cell's endings and arrangement. Our DFT code then relaxed all but the semiconductor's middle in r²SCAN (PAW, 480 eV). A barrier joins r²SCAN's Fermi level to the bulk's HSE06 band edges through the electrostatic potential in that middle, with spin–orbit coupling in the valence edge. It and the interface energy are means of the cell's two interfaces. The interface energy is against the bulk semiconductor and the strained contact, whose strain energy is the learned potential's, at the chemical potentials given, which are in the middle of any range that is left free, and against the pure element for any added atoms. That with no reservoir has each cell at the potentials that favour it least, of those that the two crystals allow. A relaxation has settled once its forces are under 0.12 eV/Å and the next step promises under 0.03 eV, or once they are under 0.35 eV/Å and two steps have gained under 0.03 eV.", "check_against_measurements": {"summary": "This method failed its comparison with measurements on such contacts. Against 47 published barriers of cleanly laid contacts on III–V crystals, nearly all pure metals and two on an antimony-covered face, it was 0.30 eV off (root mean square), and 0.19 eV too low on average. The difference between two contacts on one crystal was 0.22 eV off, which is worse than the 0.17 eV of predicting none, though the difference between two semiconductors under one metal did beat that. These compounds, the ordered alloys and interface energies are unchecked. So these values are this method's, and aren't known to be a real contact's.", "properties": {}}, "notes": ["arsenic's chemical potential is against its layers as r²SCAN relaxed them, which lie much further apart than in grey arsenic", "every interface is clean and at 0 K; the search lets the outer 3 to 4 Å of each crystal mix, which for a reactive metal can take up most or all of the contact, as that may be only 11 Å thick", "the search is short and can miss the lowest arrangement, and the barriers have no image lowering or band bending", "the k-mesh is shifted to leave out the zone's centre, so states at a band's very edge aren't sampled; a negative barrier means that the Fermi level lies in the band, and its size is rough", "VASP supplied the band edges' small steps from the k-mesh to the true extrema, and the spin–orbit shift"], "caution": "Some of these results are doubtful; see the notes after them.", "electron_barrier_eV": 1.26, "hole_barrier_eV": -0.03, "hse06_band_gap_eV": 1.23, "interface_energy_J_per_m2": -1.91, "interface_energy_with_no_reservoir_J_per_m2": 0.47, "values_are": "means over the cells", "cells_without_a_result": 0, "barrier_standard_error_eV": 0.14, "barrier_standard_error_is": "from the 0.14 eV by which such a contact's cells usually scatter", "chemical_potentials_against_the_elements_eV": {"Ga": -0.45, "As": -0.45, "Pt": -1.44, "Co": -1.44, "O": -0.72}, "cells": [{"contact_face": "(0001)", "contact_strains_percent": [0.5, -3.3], "area_angstrom2": 80.4, "formula": "As35Co36Ga40O75Pt24", "electron_barrier_eV": 1.26, "hole_barrier_eV": -0.03, "interface_energy_J_per_m2": -1.91, "depth_of_the_deepest_atom_whose_bonding_differs_from_the_bulks_angstrom": 3.8, "k_mesh": [6, 2, 1], "largest_force_eV_per_angstrom": 0.071, "relaxation_settled": true, "thickest_mixed_layer_angstrom": 1.0, "contact_atoms": 135, "contact_atoms_over_3.6_angstrom_from_the_semiconductors": 82, "structure_from_the_learned_potential": {"lattice_angstrom": [[4.01, 4.01, 0.0], [-12.029, 8.019, 0.0], [4.135, -1.412, 36.944]], "species": ["O", "O", "O", "O", "O", "O", "O", "O", "O", "O", "O", "O", "Co", "Co", "Co", "Co", "Co", "Co", "Co", "Co", "Co", "Co", "Co", "Co", "O", "O", "O", "O", "O", "O", "O", "O", "O", "O", "O", "O", "Ga", "Ga", "Ga", "Ga", "Ga", "O", "As", "As", "As", "As", "As", "Ga", "Ga", "Ga", "Ga", "Ga", "As", "As", "As", "As", "As", "Ga", "Ga", "Ga", "Ga", "Ga", "As", "As", "As", "As", "As", "Ga", "Ga", "Ga", "Ga", "Ga", "As", "As", "As", "As", "As", "Ga", "Ga", "Ga", "Ga", "Ga", "As", "As", "As", "As", "As", "Ga", "Ga", "Ga", "Ga", "Ga", "As", "As", "As", "As", "As", "Ga", "Ga", "Ga", "Ga", "Ga", "As", "As", "As", "As", "As", "O", "O", "Ga", "Ga", "Ga", "Ga", "Ga", "O", "O", "O", "O", "O", "O", "O", "O", "O", "O", "O", "O", "Co", "Co", "Co", "Co", "Co", "Co", "Co", "Co", "Co", "Co", "Co", "Co", "O", "O", "O", "O", "O", "O", "O", "O", "O", "O", "O", "O", "Pt", "Pt", "Pt", "Pt", "Pt", "Pt", "Pt", "Pt", "Pt", "Pt", "Pt", "Pt", "O", "O", "O", "O", "O", "O", "O", "O", "O", "O", "O", "O", "Co", "Co", "Co", "Co", "Co", "Co", "Co", "Co", "Co", "Co", "Co", "Co", "O", "O", "O", "O", "O", "O", "O", "O", "O", "O", "O", "O", "Pt", "Pt", "Pt", "Pt", "Pt", "Pt", "Pt", "Pt", "Pt", "Pt", "Pt", "Pt"], "cartesian_positions_angstrom": [[-7.28, 11.064, -13.481], [-2.587, 2.366, -13.46], [-8.579, 6.391, -13.493], [-6.604, 8.351, -13.485], [-3.944, 7.709, -13.469], [-1.283, 7.027, -13.45], [-5.91, 5.684, -13.462], [2.082, 3.66, -13.425], [-0.577, 4.343, -13.421], [0.125, 1.702, -13.42], [-3.257, 5.036, -13.435], [-9.23, 9.018, -13.415], [-6.127, 9.918, -12.602], [-1.435, 1.213, -12.494], [-0.124, 5.913, -12.49], [-7.473, 5.236, -12.504], [-5.476, 7.246, -12.501], [-2.139, 3.898, -12.46], [-10.812, 8.555, -12.455], [-2.821, 6.599, -12.464], [-8.779, 10.597, -12.451], [-4.81, 4.547, -12.459], [0.544, 3.235, -12.41], [-8.118, 7.894, -12.442], [3.69, 4.114, -11.513], [1.047, 4.86, -11.484], [-2.354, 8.157, -11.507], [-5.036, 8.848, -11.511], [-9.688, 7.364, -11.496], [-1.69, 5.5, -11.463], [-3.642, 3.39, -11.453], [-1.08, 2.727, -11.428], [1.704, 2.07, -11.418], [-6.97, 6.711, -11.446], [-7.601, 9.501, -11.415], [-4.436, 6.093, -11.387], [-6.116, 9.934, -10.102], [-2.52, 2.172, -10.034], [-5.847, 6.026, -10.014], [-1.765, 5.882, -9.602], [-9.995, 10.011, -9.591], [-0.023, 5.684, -9.06], [2.31, 4.109, -8.578], [-6.061, 4.072, -8.533], [-6.0, 8.018, -8.542], [-10.033, 7.888, -8.469], [-2.168, 3.91, -8.342], [0.088, 4.37, -7.511], [-4.022, 8.084, -7.098], [-7.993, 8.0, -7.102], [-4.124, 4.027, -6.994], [-11.974, 8.061, -6.92], [0.026, 2.145, -5.709], [-8.018, 6.033, -5.654], [-8.004, 9.988, -5.655], [-0.02, 6.018, -5.653], [-4.027, 6.077, -5.667], [-6.015, 10.024, -4.253], [-2.005, 6.015, -4.253], [-6.015, 6.015, -4.253], [2.005, 2.005, -4.253], [-2.005, 2.005, -4.253], [-10.024, 8.019, -2.835], [-6.015, 4.01, -2.835], [-6.015, 8.019, -2.835], [2.005, 4.01, -2.835], [-2.005, 4.01, -2.835], [-4.01, 8.019, -1.418], [0.0, 4.01, -1.418], [-4.01, 4.01, -1.418], [-8.019, 8.019, -1.418], [0.0, 0.0, -1.418], [-8.019, 6.015, 0.0], [0.0, 6.015, 0.0], [-4.01, 6.015, 0.0], [-8.019, 10.024, 0.0], [0.0, 2.005, 0.0], [-2.005, 6.015, 1.418], [2.005, 2.005, 1.418], [-2.005, 2.005, 1.418], [-6.015, 6.015, 1.418], [-6.015, 10.024, 1.418], [-2.005, 8.019, 2.835], [2.005, 4.01, 2.835], [-2.005, 4.01, 2.835], [-6.015, 8.019, 2.835], [-10.024, 8.019, 2.835], [0.0, 4.01, 4.253], [-8.019, 8.019, 4.253], [0.0, 0.0, 4.253], [-4.01, 4.01, 4.253], [-4.01, 8.019, 4.253], [0.066, 6.007, 5.621], [-8.022, 10.062, 5.695], [0.09, 2.024, 5.649], [-4.135, 5.986, 5.624], [-7.899, 5.996, 5.782], [-2.068, 5.759, 6.767], [-1.896, 1.981, 7.013], [-5.981, 10.102, 7.064], [2.04, 2.118, 7.173], [-5.697, 5.914, 7.577], [-2.118, 7.579, 8.284], [-1.904, 3.975, 8.384], [-10.076, 8.138, 8.57], [-6.139, 8.171, 8.597], [2.051, 4.201, 8.605], [-0.609, 6.852, 9.126], [-4.496, 5.745, 9.217], [-0.102, 4.962, 9.554], [-4.11, 7.502, 9.756], [-8.145, 8.178, 10.096], [-3.698, 4.276, 10.044], [0.023, 0.489, 10.131], [0.358, 1.994, 11.414], [-0.249, 4.828, 11.446], [-8.29, 6.857, 11.521], [-3.676, 8.096, 11.504], [-8.909, 9.403, 11.531], [-11.038, 7.475, 11.53], [2.495, 4.111, 11.522], [-2.304, 2.81, 11.514], [-2.974, 5.408, 11.521], [-4.864, 3.551, 11.558], [-6.349, 8.779, 11.612], [-5.614, 6.147, 11.626], [0.873, 3.643, 12.454], [-7.166, 5.686, 12.522], [-5.857, 10.343, 12.531], [-1.162, 1.656, 12.509], [-2.479, 7.015, 12.507], [-10.515, 8.987, 12.536], [-1.81, 4.328, 12.507], [0.208, 6.358, 12.524], [-8.501, 10.993, 12.567], [-5.193, 7.674, 12.576], [-4.499, 5.037, 12.602], [-7.833, 8.338, 12.653], [-0.665, 3.212, 13.457], [1.304, 5.173, 13.469], [1.961, 2.52, 13.49], [-4.723, 9.251, 13.512], [-1.352, 5.893, 13.484], [-6.067, 4.54, 13.508], [-0.038, 0.532, 13.515], [-9.412, 7.88, 13.551], [-4.001, 6.582, 13.532], [-7.368, 9.89, 13.567], [-3.326, 3.869, 13.523], [-6.712, 7.183, 13.567], [-6.052, 4.536, 15.515], [-3.351, 3.863, 15.512], [-4.025, 6.555, 15.525], [-1.359, 5.879, 15.492], [1.306, 5.188, 15.488], [-0.038, 0.528, 15.52], [-9.403, 7.88, 15.545], [-0.686, 3.202, 15.482], [1.968, 2.525, 15.508], [-7.38, 9.884, 15.556], [-4.72, 9.23, 15.524], [-6.714, 7.197, 15.554], [-6.045, 4.541, 17.517], [-3.369, 3.866, 17.51], [-4.042, 6.544, 17.524], [-1.363, 5.871, 17.502], [1.31, 5.201, 17.502], [-0.031, 0.524, 17.526], [-9.39, 7.882, 17.548], [-0.697, 3.196, 17.499], [1.977, 2.528, 17.521], [-7.385, 9.883, 17.553], [-4.716, 9.22, 17.536], [-6.717, 7.217, 17.548], [-5.584, 6.083, 18.506], [-2.908, 5.41, 18.487], [-3.581, 8.087, 18.502], [-4.914, 3.406, 18.485], [-2.241, 2.737, 18.485], [0.427, 2.072, 18.498], [-8.931, 9.426, 18.523], [-0.237, 4.741, 18.484], [2.432, 4.076, 18.501], [-10.937, 7.421, 18.524], [-8.262, 6.753, 18.522], [-6.256, 8.758, 18.528], [-5.121, 7.626, 19.496], [-2.446, 6.957, 19.464], [-7.128, 5.621, 19.481], [-4.451, 4.948, 19.464], [-1.779, 4.281, 19.466], [0.886, 3.619, 19.478], [-8.475, 10.976, 19.5], [0.223, 6.287, 19.463], [-1.118, 1.613, 19.477], [-10.48, 8.97, 19.492], [-7.803, 8.298, 19.508], [-5.796, 10.306, 19.506], [-2.459, 6.946, 21.462], [0.207, 6.289, 21.47], [-4.451, 4.96, 21.459], [-1.78, 4.273, 21.471], [0.882, 3.616, 21.495], [-8.474, 10.962, 21.511], [-5.807, 10.289, 21.511], [-1.137, 1.606, 21.485], [-10.484, 8.969, 21.492], [-7.792, 8.302, 21.514], [-5.115, 7.617, 21.51], [-7.145, 5.631, 21.474]]}, "structure_relaxed_in_r2scan": {"lattice_angstrom": [[4.01, 4.01, 0.0], [-12.029, 8.019, 0.0], [4.14, -1.41, 36.965]], "species": ["O", "O", "O", "O", "O", "O", "O", "O", "O", "O", "O", "O", "Co", "Co", "Co", "Co", "Co", "Co", "Co", "Co", "Co", "Co", "Co", "Co", "O", "O", "O", "O", "O", "O", "O", "O", "O", "O", "O", "O", "Ga", "Ga", "Ga", "Ga", "Ga", "O", "As", "As", "As", "As", "As", "Ga", "Ga", "Ga", "Ga", "Ga", "As", "As", "As", "As", "As", "Ga", "Ga", "Ga", "Ga", "Ga", "As", "As", "As", "As", "As", "Ga", "Ga", "Ga", "Ga", "Ga", "As", "As", "As", "As", "As", "Ga", "Ga", "Ga", "Ga", "Ga", "As", "As", "As", "As", "As", "Ga", "Ga", "Ga", "Ga", "Ga", "As", "As", "As", "As", "As", "Ga", "Ga", "Ga", "Ga", "Ga", "As", "As", "As", "As", "As", "O", "O", "Ga", "Ga", "Ga", "Ga", "Ga", "O", "O", "O", "O", "O", "O", "O", "O", "O", "O", "O", "O", "Co", "Co", "Co", "Co", "Co", "Co", "Co", "Co", "Co", "Co", "Co", "Co", "O", "O", "O", "O", "O", "O", "O", "O", "O", "O", "O", "O", "Pt", "Pt", "Pt", "Pt", "Pt", "Pt", "Pt", "Pt", "Pt", "Pt", "Pt", "Pt", "O", "O", "O", "O", "O", "O", "O", "O", "O", "O", "O", "O", "Co", "Co", "Co", "Co", "Co", "Co", "Co", "Co", "Co", "Co", "Co", "Co", "O", "O", "O", "O", "O", "O", "O", "O", "O", "O", "O", "O", "Pt", "Pt", "Pt", "Pt", "Pt", "Pt", "Pt", "Pt", "Pt", "Pt", "Pt", "Pt"], "cartesian_positions_angstrom": [[-7.289, 11.073, -13.492], [-2.594, 2.375, -13.47], [-8.587, 6.405, -13.504], [-6.617, 8.361, -13.495], [-3.952, 7.713, -13.486], [-1.286, 7.035, -13.473], [-5.926, 5.705, -13.488], [2.074, 3.666, -13.441], [-0.581, 4.345, -13.431], [0.117, 1.712, -13.436], [-3.264, 5.044, -13.452], [-9.239, 9.026, -13.428], [-6.135, 9.929, -12.604], [-1.445, 1.224, -12.506], [-0.126, 5.929, -12.492], [-7.481, 5.244, -12.52], [-5.487, 7.256, -12.511], [-2.156, 3.9, -12.459], [-10.824, 8.562, -12.467], [-2.826, 6.608, -12.484], [-8.785, 10.608, -12.462], [-4.822, 4.559, -12.484], [0.533, 3.244, -12.422], [-8.128, 7.903, -12.453], [3.68, 4.125, -11.518], [1.043, 4.874, -11.485], [-2.363, 8.165, -11.534], [-5.043, 8.859, -11.517], [-9.696, 7.37, -11.5], [-1.694, 5.509, -11.474], [-3.682, 3.422, -11.491], [-1.093, 2.726, -11.432], [1.692, 2.077, -11.424], [-6.976, 6.712, -11.454], [-7.604, 9.506, -11.414], [-4.455, 6.102, -11.406], [-6.122, 9.933, -10.089], [-2.406, 2.008, -9.917], [-5.841, 6.029, -9.997], [-1.743, 5.908, -9.613], [-9.993, 9.993, -9.603], [-0.015, 5.662, -9.063], [2.293, 4.044, -8.504], [-6.063, 4.074, -8.531], [-5.996, 8.017, -8.546], [-10.026, 7.883, -8.477], [-2.18, 3.907, -8.386], [0.04, 4.369, -7.498], [-4.024, 8.079, -7.091], [-7.987, 7.999, -7.099], [-4.121, 4.021, -6.997], [-11.935, 8.072, -6.9], [0.024, 2.155, -5.699], [-8.018, 6.033, -5.657], [-8.004, 9.99, -5.657], [-0.018, 6.009, -5.648], [-4.022, 6.069, -5.669], [-6.015, 10.024, -4.253], [-2.005, 6.015, -4.253], [-6.015, 6.015, -4.253], [2.005, 2.005, -4.253], [-2.005, 2.005, -4.253], [-10.024, 8.019, -2.835], [-6.015, 4.01, -2.835], [-6.015, 8.019, -2.835], [2.005, 4.01, -2.835], [-2.005, 4.01, -2.835], [-4.01, 8.019, -1.418], [0.0, 4.01, -1.418], [-4.01, 4.01, -1.418], [-8.019, 8.019, -1.418], [0.0, 0.0, -1.418], [-8.019, 6.015, 0.0], [0.0, 6.015, 0.0], [-4.01, 6.015, 0.0], [-8.019, 10.024, 0.0], [0.0, 2.005, 0.0], [-2.005, 6.015, 1.418], [2.005, 2.005, 1.418], [-2.005, 2.005, 1.418], [-6.015, 6.015, 1.418], [-6.015, 10.024, 1.418], [-2.005, 8.019, 2.835], [2.005, 4.01, 2.835], [-2.005, 4.01, 2.835], [-6.015, 8.019, 2.835], [-10.024, 8.019, 2.835], [0.0, 4.01, 4.253], [-8.019, 8.019, 4.253], [0.0, 0.0, 4.253], [-4.01, 4.01, 4.253], [-4.01, 8.019, 4.253], [0.067, 6.01, 5.618], [-8.017, 10.063, 5.698], [0.089, 2.025, 5.647], [-4.143, 5.988, 5.614], [-7.89, 5.996, 5.782], [-2.066, 5.766, 6.754], [-1.902, 1.98, 7.003], [-5.978, 10.103, 7.053], [2.038, 2.121, 7.158], [-5.694, 5.909, 7.573], [-2.133, 7.589, 8.278], [-1.896, 3.974, 8.369], [-10.077, 8.137, 8.558], [-6.146, 8.177, 8.589], [2.043, 4.198, 8.599], [-0.628, 6.841, 9.134], [-4.501, 5.757, 9.213], [-0.102, 4.97, 9.54], [-4.112, 7.513, 9.744], [-8.144, 8.171, 10.069], [-3.696, 4.278, 9.992], [0.023, 0.482, 10.094], [0.358, 1.98, 11.422], [-0.248, 4.821, 11.447], [-8.288, 6.86, 11.512], [-3.668, 8.095, 11.502], [-8.909, 9.401, 11.527], [-11.043, 7.471, 11.528], [2.493, 4.106, 11.535], [-2.294, 2.794, 11.525], [-2.98, 5.394, 11.517], [-4.862, 3.548, 11.559], [-6.339, 8.78, 11.614], [-5.61, 6.145, 11.624], [0.874, 3.64, 12.462], [-7.159, 5.689, 12.523], [-5.853, 10.338, 12.533], [-1.161, 1.649, 12.516], [-2.476, 7.012, 12.508], [-10.514, 8.981, 12.534], [-1.812, 4.321, 12.507], [0.209, 6.356, 12.524], [-8.501, 10.99, 12.568], [-5.186, 7.671, 12.578], [-4.497, 5.03, 12.598], [-7.828, 8.338, 12.643], [-0.663, 3.207, 13.468], [1.304, 5.169, 13.483], [1.959, 2.517, 13.497], [-4.714, 9.25, 13.516], [-1.354, 5.888, 13.486], [-6.069, 4.538, 13.516], [-0.031, 0.524, 13.524], [-9.409, 7.874, 13.549], [-3.998, 6.576, 13.534], [-7.362, 9.887, 13.566], [-3.329, 3.864, 13.527], [-6.708, 7.186, 13.569], [-6.052, 4.54, 15.517], [-3.348, 3.864, 15.512], [-4.02, 6.556, 15.525], [-1.362, 5.883, 15.494], [1.307, 5.189, 15.492], [-0.032, 0.524, 15.521], [-9.4, 7.882, 15.543], [-0.684, 3.202, 15.486], [1.97, 2.529, 15.511], [-7.374, 9.885, 15.553], [-4.718, 9.232, 15.526], [-6.709, 7.2, 15.552], [-6.045, 4.542, 17.521], [-3.369, 3.868, 17.514], [-4.043, 6.544, 17.528], [-1.364, 5.873, 17.505], [1.31, 5.203, 17.504], [-0.032, 0.525, 17.527], [-9.39, 7.883, 17.548], [-0.697, 3.197, 17.501], [1.976, 2.53, 17.522], [-7.385, 9.884, 17.553], [-4.715, 9.22, 17.538], [-6.716, 7.217, 17.55], [-5.586, 6.085, 18.513], [-2.91, 5.413, 18.494], [-3.582, 8.089, 18.509], [-4.915, 3.408, 18.492], [-2.242, 2.739, 18.491], [0.427, 2.074, 18.503], [-8.932, 9.428, 18.527], [-0.238, 4.744, 18.489], [2.432, 4.078, 18.506], [-10.937, 7.423, 18.527], [-8.263, 6.755, 18.526], [-6.257, 8.759, 18.532], [-5.124, 7.629, 19.507], [-2.448, 6.96, 19.476], [-7.131, 5.623, 19.491], [-4.455, 4.949, 19.476], [-1.781, 4.283, 19.474], [0.884, 3.62, 19.488], [-8.477, 10.977, 19.51], [0.221, 6.288, 19.474], [-1.12, 1.615, 19.486], [-10.482, 8.972, 19.5], [-7.806, 8.3, 19.516], [-5.799, 10.308, 19.514], [-2.46, 6.956, 21.474], [0.206, 6.294, 21.478], [-4.453, 4.971, 21.472], [-1.782, 4.288, 21.479], [0.884, 3.623, 21.503], [-8.469, 10.964, 21.523], [-5.807, 10.296, 21.52], [-1.137, 1.614, 21.493], [-10.484, 8.98, 21.505], [-7.791, 8.309, 21.521], [-5.112, 7.623, 21.517], [-7.147, 5.64, 21.486]]}}], "notes_on_the_results": {"notes": ["at hole barriers under 0.05 eV the Fermi level is inside r²SCAN's own valence band, whose holes may hold the barrier up", "a negative interface energy may mean that the two crystals gain by reacting, or may come from where a free chemical potential was put in its range. The barrier is that of the arrangements found, and another search could give a different one", "the search could add or remove atoms at the chemical potentials given, as if from a reservoir, and the interface energy includes what that gained; had the two crystals been their only source, with pure elements left over, the same cells would give 0.47 J/m², or less if those elements reacted in turn", "the calculated gap is 0.2 to 0.4 eV narrower than the measured one"]}, "run_times": ["structure search with the learned potential PET-MAD, 3 runs (210 to 282 atoms): 814 to 1,189 s each on 16 vCPUs (AMD EPYC, Intel Xeon).", "r²SCAN relaxation in our DFT code (210 atoms): 506 s on 16 vCPUs (Intel Xeon).", "r²SCAN single point in our DFT code (210 atoms): 556 s on 60 vCPUs (AMD EPYC)."]}